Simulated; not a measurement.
{"formula": "Ba2PtAuAl4", "space_group": "Amm2", "property": "electric field gradients and quadrupole couplings", "method": {"name": "r²SCAN", "program": "dft", "known_error": "These runs use's own PAW data, which differ from the ground state's."}, "notes": ["The gradients are for atoms at rest. Vzz is the tensor's principal value of largest size. A coupling is the size of eQVzz/h, for the isotope's tabulated quadrupole moment Q (Stone, IAEA, INDC(NDS)-0833, 2021). A site's number counts its element's sites in the structure's order.", "Spin–orbit coupling is left out, which can move the gradients at and beside Pt and Au. In our tests it moved some heavy elements' by next to nothing, and Bi's in Bi₂Se₃ by over half.", "We haven't compared a gradient at Pt with measurement, so the known error doesn't cover it."], "caution": "Some of these results are doubtful; see the notes after them.", "structure": {"cell": {"a": 7.402, "b": 4.292, "c": 12.562}, "sites": [["Ba", "2a", 0, 0, 0], ["Ba", "2b", 0.5, 0, 0.0874], ["Pt", "2a", 0, 0, 0.2648], ["Au", "2b", 0.5, 0, 0.8178], ["Al", "4c", 0.1815, 0, 0.7302], ["Al", "4c", 0.3061, 0, 0.3564]], "relaxed_in": "r²SCAN", "starting_structure": "a calculated one from the Open Quantum Materials Database"}, "values": {"sites": {"Ba1": {"Vzz_1e21_V_per_m2": -15.6, "asymmetry": 0.95, "isotope": "137Ba", "quadrupole_coupling_size_MHz": 88.8, "highest_NQR_line_MHz": 50.6}, "Ba2": {"Vzz_1e21_V_per_m2": 13.3, "asymmetry": 0.94, "isotope": "137Ba", "quadrupole_coupling_size_MHz": 75.6, "highest_NQR_line_MHz": 43.1}, "Pt": {"Vzz_1e21_V_per_m2": 18.0, "asymmetry": 0.57}, "Au": {"Vzz_1e21_V_per_m2": 17.0, "asymmetry": 0.4, "Vzz_axis": "along c", "isotope": "197Au", "quadrupole_coupling_size_MHz": 224, "highest_NQR_line_MHz": 115}, "Al1": {"Vzz_1e21_V_per_m2": 3.05, "asymmetry": 0.38, "isotope": "27Al", "quadrupole_coupling_size_MHz": 10.8, "highest_NQR_line_MHz": 3.16}, "Al2": {"Vzz_1e21_V_per_m2": 2.23, "asymmetry": 0.36, "isotope": "27Al", "quadrupole_coupling_size_MHz": 7.9, "highest_NQR_line_MHz": 2.31}}}, "ground_state": {"method": "r²SCAN", "program": "dft", "energy_above_hull_meV_per_atom": 16, "magnetic_order": "none"}, "notes_on_the_results": {"notes": ["By Löwdin's projections in the DFT code, Au's d orbitals hold 9.53 electrons, and dxy + dx²−y² − (dxz + dyz)/2 − dz² is −0.08, with z along the axis of Vzz. These counts move charge from anions to cations, so they compare only between sites with like neighbours, and to about 0.03 electron. A positive imbalance makes Vzz more positive, but uneven p orbitals, which aren't counted, often outweigh it.", "The gradient at Pt is what is left of large parts that cancel.", "The gradient at Au is less sure than the known error says. Those of linear gold(I) were 11 to 38% too small, and those of square-planar gold(III) up to 1.9 mm/s off, most of all where the measured one is near zero.", "At Ba1, Ba2, Pt, Al1 and Al2, a coarser mesh of k-points may change the gradient by up to a quarter, or by 0.04 × 10²¹ V/m² where it is small.", "Where the asymmetry is near 1, Vzz's sign and axis say little."]}, "run_times": {"this_property": ["r²SCAN single point with electric field gradients (8 atoms, 2,100 k-points): 3.2 min on 4 vCPUs (Intel Xeon).", "r²SCAN single point with electric field gradients on a coarser k-mesh as a check (8 atoms, 900 k-points): 89 s on 4 vCPUs (Intel Xeon).", "r²SCAN single point (8 atoms, 480 k-points): 37 s on 4 vCPUs (AMD EPYC).", "Together these used 21 vCPU-minutes."]}}